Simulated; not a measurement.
{"formula": "Sn2BiSb2", "space_group": "R-3m", "property": "electric field gradients and quadrupole couplings", "method": {"name": "r²SCAN+rVV10", "program": "dft", "known_error": "In our tests on 74 crystals, 83 quadrupole couplings of various elements lay typically 10% from the measured ones, and within 25% four times in five, though small ones can be far off."}, "notes": ["The gradients are for atoms at rest. Vzz is the tensor's principal value of largest size. A coupling is the size of eQVzz/h, for the isotope's tabulated quadrupole moment Q (Stone, IAEA, INDC(NDS)-0833, 2021, and for Bi arXiv:2503.19488). The gradients are calculated with harder PAW data than usual, which can change the gradients at elements other than Bi by about a tenth.", "Spin–orbit coupling is left out, which can move the gradients at and beside Sn, Bi and Sb. In our tests it moved some heavy elements' by next to nothing, and Bi's in Bi₂Se₃ by over half."], "caution": "Some of these results are doubtful; see the notes after them.", "values": {"sites": {"Sn": {"Vzz_1e21_V_per_m2": -2.48, "asymmetry": 0.0}, "Bi": {"Vzz_1e21_V_per_m2": -2.87, "asymmetry": 0.0, "Vzz_axis": "along c", "isotope": "209Bi", "quadrupole_coupling_size_MHz": 29.2, "highest_NQR_line_MHz": 4.87}, "Sb": {"Vzz_1e21_V_per_m2": 4.05, "asymmetry": 0.0, "isotope": "121Sb", "quadrupole_coupling_size_MHz": 53.2, "highest_NQR_line_MHz": 16.0}}}, "structure": {"cell": {"a": 4.332, "c": 27.386}, "sites": [["Sn", "6c", 0, 0, 0.2009], ["Bi", "3a", 0, 0, 0], ["Sb", "6c", 0, 0, 0.4044]], "relaxed_in": "r²SCAN+rVV10", "starting_structure": "a calculated one from the Alexandria database"}, "ground_state": {"method": "r²SCAN+rVV10", "program": "dft", "energy_above_hull_meV_per_atom": 44, "magnetic_order": "none"}, "notes_on_the_results": {"notes": ["At Bi, a coarser mesh of k-points changes the gradient by 21%.", "By Löwdin's projections, Bi's p orbital along the axis of Vzz holds 0.98 electrons, and the two across it 0.98 each on average. These counts move charge from anions to cations, so they compare only between sites with like neighbours, and to about 0.03 electron. In our tests an imbalance of under 0.2 electron followed the gradient poorly.", "At Sn and Sb, a coarser mesh of k-points may change the gradient by up to a quarter, or by 0.04 × 10²¹ V/m² where it is small."]}, "run_times": {"this_property": ["r²SCAN+rVV10 single point with electric field gradients (5 atoms, 3,200 k-points, 800 eV cutoff): 34 s on 16 vCPUs (AMD EPYC).", "r²SCAN+rVV10 single point with electric field gradients (5 atoms, 1,350 k-points, 800 eV cutoff): 72 s on 4 vCPUs (AMD EPYC).", "r²SCAN+rVV10 single point (5 atoms, 722 k-points): 19 s on 4 vCPUs (AMD EPYC).", "Together these used 15 vCPU-minutes."]}}